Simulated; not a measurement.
{"formula": "Ba6As2NS", "space_group": "P2_1/c", "property": "band gap", "method": {"name": "HSE06, without phonons or spin–orbit coupling", "program": "dft", "known_error": "In our tests HSE06 left no gap in two magnets that are measured to have one of about 1 eV or more."}, "notes": ["The calculation keeps the crystal's symmetry, so it could miss a gap that needs orbitals or charges to order, or atoms to pair."], "caution": "The crystal's structure or ground state is in some doubt; see the notes after the results.", "values": {"band_gap_eV": 0.0}, "structure": {"cell": {"a": 7.417, "b": 8.446, "c": 13.2, "beta": 124.26}, "sites": [["Ba", "4e", 0.1041, 0.2067, 0.4391], ["Ba", "4e", 0.2408, 0.6747, 0.4394], ["Ba", "4e", 0.3557, 0.0427, 0.233], ["As", "4e", 0.204, 0.0952, 0.7485], ["N", "2a", 0, 0, 0], ["S", "2d", 0.5, 0, 0.5]], "relaxed_in": "r²SCAN+rVV10", "starting_structure": "a calculated one from the Alexandria database"}, "ground_state": {"method": "r²SCAN+rVV10", "program": "dft", "energy_above_hull_meV_per_atom": 66, "band_gap_eV": 0.0, "magnetic_order": "ferromagnetic", "kind_of_order_is_decided_in_this_method": false}, "notes_on_the_results": {"notes": ["The valence and conduction bands overlap, by at least 0.26 eV.", "It isn't counted as a half-metal in HSE06: the minority spin has a gap of 1.68 eV, but the Fermi level lies at or beyond its upper edge.", "The remaining notes are on the crystal's structure and ground state.", "The magnetic order is undecided, since a rougher run with opposed spins, which are slight within the atomic spheres, ended near or below parallel spins and wasn't followed up. DFT often gives a metal weak moments that the real one lacks, so this one's may not be real."]}, "run_times": {"this_property": ["HSE06 single point with band energies (20 atoms, 18 k-points, bands at 14 k-points, spin-polarised): 94 s on 32 vCPUs (Intel Xeon)."]}}